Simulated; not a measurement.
{"title": "Selective deposition: binding and first reactions of BuSH [butanethiol] on amorphous InGaZnO₄ with 6.9 OH per nm²", "notation": "A star marks what is bound to the surface.", "series": [{"series": "Selective deposition: BuSH [butanethiol] on each surface", "what_changes": "the surface"}, {"series": "Selective deposition: each inhibitor on amorphous InGaZnO₄ with 6.9 OH per nm²", "what_changes": "the inhibitor"}], "method": {"slab": "The slab was cut from a glass that the learned potential PET-MAD-S 1.6 quenched from the melt, and that r²SCAN+rVV10 relaxed to zero stress. Its lower part is held, and carries three split water molecules. That potential placed the water, and annealed the slab, and r²SCAN+rVV10 then chose among several forms. For this record DFT relaxed all but the 49 held atoms of the slab's 105 (Ga₁₂In₁₂Zn₁₂H₁₄O₅₅), in a periodic cell of 10.83 by 10.76 Å at 88° (1.16 nm²) that is 32.5 Å high.", "dft": "Plane-wave PAW DFT, with a cutoff of 540 eV (around which the plane waves fade out), the Γ point alone, Gaussian smearing of 0.01 eV and a dipole correction. Each gas is one molecule in a box, at the same cutoff. Structures were converged on r²SCAN+rVV10's own forces, to 0.03 eV/Å unless a doubt says otherwise, by our optimiser, in which a learned potential only chooses the next point. Each energy is then a single point with a search for lower electronic states, magnetic ones included. The values in HSE06-D3(BJ), optB88-vdW, rev-vdW-DF2 and ωB97M-V are such single points on r²SCAN+rVV10's structures, and not those methods' own minima or saddles.", "search_for_poses": "Poses of the whole molecule were proposed by the learned potential PET-MAD-S 1.6.0 and another learned potential, from 240 starts and by brief heating. DFT relaxed 7 of the lowest. The bound state is the lowest that stayed whole, of those and of the reactions' own starts, and a lower one may exist.", "search_for_reactions": "The sorts of reaction were chosen by rule, from the molecule's groups and the face's sites. Each was searched with the potential PET-MAD (PET-MAD-S 1.6, learned from r²SCAN without spin), with D3(BJ) added, from many docked starts at a few sites of each kind and from the lowest poses, by climbing from half-made bonds and by driving them. A second search with a learned potential proposed further paths. DFT followed the likeliest paths of the likeliest sorts, going by their tops and by how firmly their products are held. A product is its own path's, and a lower one may lie at another site. A saddle has a negative curvature in DFT, and was followed down on both sides. No barrier was searched for between the gas, the bound state and a path's own start. A lower path, or another reaction altogether, may exist.", "warnings": "The optimiser's points go through the program's interface for dynamics, which can warn of a trajectory's energy whenever the search jumps to an unrelated structure. A real change of electronic state at a given structure shows against its single point, and is then listed as a doubt.", "states": "All of these are r²SCAN+rVV10's, unless a key names another method. An atom's number is its place in the cell, and a bonded neighbour is any atom within about 1.3 times the sum of the covalent radii, which at a saddle can be a mere contact. Energies count from the surface before the step, with any arriving gas far away. An imaginary wavenumber is from DFT's curvature along a direction that the optimiser's model gave, so its size is a lower limit. A slab's gap and edges are those of the whole thin slab at its k-points, surface states and underside included, so they aren't the material's own. Where a molecule has no bound empty level, its LUMO is a state of its box. The dipole is the whole cell's, and is positive where its positive end is on top. Lists of vibrations hold the other atoms still, and so can give a smaller imaginary one. Positions are those of the molecule and the atoms that hold it, with the vacuum along +z."}, "known_errors": ["This method's transition states missed our check against measurements: r²SCAN+rVV10 put 18 of 19, mostly of small molecules on silicon and metals, lower against the gas than experiments do, and was off by 0.38 eV on average (76% of their mean size, or 3.7 decades in a rate at 250 °C), and rev-vdW-DF2 by 0.30 eV (59%). A second check judged r²SCAN+rVV10's mean errors by pass marks that we fixed beforehand. Its measurements are mostly of small molecules, and its desorptions mostly of weakly bound ones, near 200 K. The 55 free-energy barriers to desorption from metals were 22% off, mostly too high, which passes, but is no better than guessing one value for all (rev-vdW-DF2 was 30% off, mostly too low, and misses). Without Au and Ag r²SCAN+rVV10's error is 32%, which would miss. The 31 on bare oxides and graphite were 18% off, which passes (rev-vdW-DF2 was 29% off, and misses). The 20 prefactors of desorption were 1.5 decades off, mostly too high, which only just passes, but is no better than guessing one value for all. The 16 free-energy barriers to a first reaction on metals were 26% off, mostly too low, which misses (rev-vdW-DF2 was 26% off, mostly too low, and misses). The 14 free-energy barriers to a layer's decomposition on metals were 51% off, mostly too high, which misses, and is no better than guessing one value for all (rev-vdW-DF2 was 50% off, and misses). The worst was four times too high, in a perfect layer that left its fragments no free site, and 3 more layers gave no value. The 10 chances that a precursor reacts at a collision were 4.2 decades off, too high in 8, which misses, and is no better than guessing one value for all (rev-vdW-DF2 was 4.0 decades off, too high in 8, and misses). About half of those references are our estimates from the dose that saturates a face, whereas the calculation is for its best site. The 12 chances that H₂ or CH₄ reacts at a collision with a metal were 1.6 decades off, too high in 12, which passes (rev-vdW-DF2 was 1.0 decades off, too high in 10, and passes). The 43 full layers' densities were 27% off, which misses. On metals the outcome was right for 42 of 43 molecules that react on heating, and 18 of 27 that leave whole, which misses. Another 5 of its slowest cases hadn't ended. No rate was checked for a precursor of Mo, Ru or Hf, on a native oxide, or for any precursor on a layer.", "In r²SCAN+rVV10, 39 bound states moved by 0.02 eV on average (1% of the binding), and by 0.2 eV at most. The tops of 34 fastest reactions moved by 0.11 eV (11% of the barrier): four were lower by 0.1 to 0.5 eV, and three were higher, the worst by 0.8 and 1.2 eV. Once a slower reaction's top fell by 0.5 eV, which made it the fastest. Both searches share their potentials and their rules for sites, so they can miss the same path.", "Outside the rates, energies are electronic ones, extrapolated to no smearing, with no zero-point, thermal or entropy terms and no spin–orbit coupling. They hold for this slab and coverage, and the slab's size wasn't varied for this case.", "The face is one ideal slab, without steps, defects or impurities other than any that its description names, and it carries one such molecule in each cell.", "These are calculated steps on ideal slabs, and no forecast of whether or where a film grows, even where the methods agree. A rule that we built on such steps called 22 of 50 published cases of selective deposition rightly (44%), where always saying “no selectivity” gets 25.", "The InGaZnO₄ slab isn't in its lowest form. The values here count from the slab as it was prepared, unless they say otherwise."], "doubts": ["This is one patch of 1.2 nm² of one glass, whose sites differ from each other and from other patches'."], "binding": {"value": {"quantity": "adsorption energy, which is negative where it binds. With its sign turned it's the barrier to desorption, if none lies in the way of adsorption", "eV": {"r²SCAN+rVV10": -1.01, "HSE06-D3(BJ)": -0.98, "optB88-vdW": -1.04, "rev-vdW-DF2": -0.83, "ωB97M-V": -0.94}, "agreement": "The slab's 5 methods with dispersion agree on the sign, and span 0.21 eV, or 21% of r²SCAN+rVV10's value."}, "relaxed_poses_above_the_lowest_in_r²SCAN+rVV10_eV": "0.00, 0.00, 0.02, 0.02, 0.10, 0.11, 0.12. These are the relaxations' own energies, before any search for a lower magnetic state.", "held_by": "1 bond between its S and the face's Ga and 1 hydrogen bond between its H and the face's O", "shortest_distances_Å": {"its S to the face's Ga": 2.69, "its H to the face's O": 1.97}, "states": {"the surface alone": {"bonded_neighbours_Å": {"O66": "H102 0.97, Ga81 1.78", "Ga70": "O79 1.81, O77 1.85, O56 1.88, O74 1.88"}, "bader_charges_e": {"O66": -1.24, "Ga70": 1.94}, "gap_eV": {"r²SCAN+rVV10": 1.91, "HSE06-D3(BJ)": 3.06}, "band_edges_from_the_vacuum_eV": {"r²SCAN+rVV10": {"highest_filled": -5.87, "lowest_empty": -3.96}, "HSE06-D3(BJ)": {"highest_filled": -6.7, "lowest_empty": -3.64}}, "dipole_e_Å": -0.32}, "the free molecule": {"bonded_neighbours_Å": {"S110": "H120 1.34, C109 1.82", "H120": "S110 1.34"}, "bader_charges_e": {"S110": 0.0, "H120": -0.06}, "homo_lumo_gap_eV": {"r²SCAN+rVV10": 5.37, "HSE06-D3(BJ)": 5.76}}, "the bound molecule": {"bonded_neighbours_Å": {"O66": "H102 0.97, Ga81 1.80", "Ga70": "O79 1.84, O77 1.88, O74 1.91, O56 1.94, S110 2.69", "S110": "H120 1.36, C109 1.83, Ga70 2.69", "H120": "S110 1.36"}, "bader_charges_e": {"O66": -1.25, "Ga70": 1.92, "S110": -0.13, "H120": 0.11, "sum over the atoms from the gas": 0.09}, "gap_eV": {"r²SCAN+rVV10": 1.92, "HSE06-D3(BJ)": 3.06}, "dipole_e_Å": -0.13}}, "vibrations": {"method": "r²SCAN+rVV10, harmonic, with imaginary wavenumbers written as negative", "moving_atoms": "C4H11OS", "zero_point_energy_less_the_reactants_eV": 0.05, "wavenumbers_per_cm": [3697, 3109, 3097, 3077, 3053, 3028, 3020, 3012, 3008, 2980, 2494, 1499, 1487, 1484, 1474, 1457, 1396, 1367, 1325, 1320, 1305, 1253, 1234, 1131, 1108, 1063, 1030, 989, 951, 910, 887, 787, 735, 720, 597, 549, 488, 402, 336, 263, 207, 190, 168, 139, 130, 118, 115, 91, 62, 57, 33]}, "positions_Å": "O56 8.87 3.25 13.28; O66 7.06 6.11 17.42; Ga70 8.43 3.32 15.17; O74 9.87 2.10 15.45; O77 6.59 2.97 14.98; O79 9.15 4.99 15.42; Ga81 8.50 6.42 16.39; H102 6.59 6.94 17.59; C106 3.28 1.66 19.69; C107 4.50 1.20 18.90; C108 5.60 2.26 18.86; C109 6.75 1.83 17.97; S110 8.06 3.11 17.83; H111 3.55 1.90 20.72; H112 2.86 2.56 19.23; H113 2.51 0.90 19.70; H114 4.19 0.96 17.87; H115 4.90 0.28 19.34; H116 5.18 3.19 18.46; H117 5.95 2.48 19.87; H118 6.42 1.60 16.96; H119 7.26 0.95 18.38; H120 7.26 4.20 17.86"}, "reactions": [{"sort": "condensation of its S–H with the face's O–H group", "equation": "OH* + BuSH → SBu* + H₂O", "reacting_bonds": {"where_the_path's_search_began": "at a Ga atom bonded to four O, beside an OH bonded to one Ga", "bonds_to_form": ["H120–O66", "Ga70–S110"], "bonds_to_break": ["S110–H120"], "bonds_free_to_break_or_stay": ["Ga81–O66"]}, "outcome": "One saddle was found on the path.", "values": [{"quantity": "barrier, from the bound molecule to the highest saddle", "eV": {"r²SCAN+rVV10": 0.27, "HSE06-D3(BJ)": 0.31, "optB88-vdW": 0.35, "rev-vdW-DF2": 0.3, "ωB97M-V": 0.41}, "agreement": "The slab's 5 methods with dispersion span 0.14 eV, or 52% of r²SCAN+rVV10's value."}, {"quantity": "energy of the highest saddle, from the reactants apart", "eV": {"r²SCAN+rVV10": -0.73, "HSE06-D3(BJ)": -0.67, "optB88-vdW": -0.69, "rev-vdW-DF2": -0.54, "ωB97M-V": -0.53}, "agreement": "The slab's 5 methods with dispersion agree on the sign, and span 0.20 eV, or 27% of r²SCAN+rVV10's value."}, {"quantity": "reaction energy with all the products on the surface, from the reactants apart", "eV": {"r²SCAN+rVV10": -0.78, "HSE06-D3(BJ)": -0.75, "optB88-vdW": -0.72, "rev-vdW-DF2": -0.57, "ωB97M-V": -0.67}, "agreement": "The slab's 5 methods with dispersion agree on the sign, and span 0.21 eV, or 27% of r²SCAN+rVV10's value."}, {"quantity": "reaction energy with the by-product in the gas, from the reactants apart"}, {"quantity": "desorption energy of the by-product, which includes the surface's relaxation afterwards, with no barrier searched for", "eV": {"r²SCAN+rVV10": 0.36, "HSE06-D3(BJ)": 0.22, "optB88-vdW": 0.14, "rev-vdW-DF2": 0.14, "ωB97M-V": 0.28}, "agreement": "The slab's 5 methods with dispersion agree on the sign, and span 0.22 eV, or 61% of r²SCAN+rVV10's value."}], "states": [{"state": "the path's start", "is": "a minimum", "energy_eV": -1.0, "lengths_Å": {"H120–O66": 1.95, "Ga70–S110": 2.68, "S110–H120": 1.36, "Ga81–O66": 1.8}, "bonded_neighbours_Å": {"O66": "H102 0.97, Ga81 1.80", "Ga70": "O79 1.84, O77 1.88, O74 1.91, O56 1.94, S110 2.68", "Ga81": "O66 1.80, O67 1.85, O79 1.85, O69 1.90", "S110": "H120 1.36, C109 1.83, Ga70 2.68", "H120": "S110 1.36"}, "bader_charges_e": {"O66": -1.25, "Ga70": 1.92, "Ga81": 1.92, "S110": -0.14, "H120": 0.11, "sum over the atoms from the gas": 0.08}, "gap_eV": {"r²SCAN+rVV10": 1.93, "HSE06-D3(BJ)": 3.07}, "dipole_e_Å": -0.12}, {"state": "the saddle", "is": "a saddle", "energy_eV": -0.73, "lengths_Å": {"H120–O66": 1.18, "Ga70–S110": 2.49, "S110–H120": 1.7, "Ga81–O66": 1.87}, "angles_deg": {"S110–H120–O66": 157, "Ga81–O66–H120": 104, "H120–S110–Ga70": 91}, "imaginary_wavenumber_per_cm": 466, "bonded_neighbours_Å": {"O66": "H102 0.97, H120 1.18, Ga81 1.87", "Ga70": "O79 1.88, O77 1.90, O74 1.92, O56 1.99, S110 2.49", "Ga81": "O67 1.80, O79 1.82, O66 1.87, O69 1.87", "S110": "H120 1.70, C109 1.83, Ga70 2.49", "H120": "O66 1.18, S110 1.70"}, "bader_charges_e": {"O66": -1.22, "Ga70": 1.89, "Ga81": 1.93, "S110": -0.52, "H120": 0.5}, "gap_eV": {"r²SCAN+rVV10": 1.92, "HSE06-D3(BJ)": 3.06}, "dipole_e_Å": -0.01}, {"state": "the path's end", "is": "a minimum", "energy_eV": -0.78, "lengths_Å": {"H120–O66": 0.99, "Ga70–S110": 2.41, "S110–H120": 2.26, "Ga81–O66": 1.9}, "bonded_neighbours_Å": {"O66": "H120 0.99, H102 1.01, Ga81 1.90", "Ga70": "O79 1.90, O77 1.92, O74 1.93, O56 2.02, S110 2.41", "Ga81": "O67 1.81, O79 1.81, O69 1.87, O66 1.90", "S110": "C109 1.84, Ga70 2.41", "H120": "O66 0.99"}, "bader_charges_e": {"O66": -1.27, "Ga70": 1.86, "Ga81": 1.93, "S110": -0.6, "H120": 0.63}, "gap_eV": {"r²SCAN+rVV10": 1.9, "HSE06-D3(BJ)": 2.86}, "dipole_e_Å": 0.01}, {"state": "the surface after the step", "is": "a minimum", "lengths_Å": {"Ga70–S110": 2.77}, "bonded_neighbours_Å": {"Ga70": "O77 1.88, O79 1.89, O74 1.90, O56 1.94, S110 2.77", "Ga81": "O67 1.82, O69 1.88, O79 1.89, S110 2.25", "S110": "C109 1.83, Ga81 2.25, Ga70 2.77"}, "bader_charges_e": {"Ga70": 1.91, "Ga81": 1.74, "S110": -0.52}, "gap_eV": {"r²SCAN+rVV10": 1.89, "HSE06-D3(BJ)": 3.02}, "band_edges_from_the_vacuum_eV": {"r²SCAN+rVV10": {"highest_filled": -5.5, "lowest_empty": -3.61}, "HSE06-D3(BJ)": {"highest_filled": -6.31, "lowest_empty": -3.29}}, "dipole_e_Å": -0.1, "other_bonds_since_the_reactants": "Ga81–S110 formed"}, {"state": "the leaving gas", "is": "a molecule of H₂O", "lengths_Å": {"H120–O66": 0.96}, "bonded_neighbours_Å": {"O66": "H120 0.96, H102 0.96", "H120": "O66 0.96"}, "bader_charges_e": {"O66": -1.13, "H120": 0.57}, "homo_lumo_gap_eV": {"r²SCAN+rVV10": 7.22, "HSE06-D3(BJ)": 7.97}}], "vibrations_at_its_top": {"method": "r²SCAN+rVV10, harmonic, with imaginary wavenumbers written as negative", "moving_atoms": "C4H11OS", "zero_point_energy_less_the_reactants_eV": -0.03, "wavenumbers_per_cm": [3684, 3103, 3088, 3076, 3048, 3023, 3013, 3010, 3003, 2980, 1497, 1487, 1485, 1481, 1470, 1456, 1395, 1363, 1322, 1317, 1303, 1248, 1230, 1132, 1109, 1079, 1063, 1030, 916, 904, 828, 781, 736, 728, 584, 493, 454, 401, 345, 261, 223, 183, 157, 138, 131, 127, 99, 65, 57, 24, -428]}, "positions_Å": {"the saddle": "O56 8.85 3.20 13.30; O66 7.02 5.96 17.11; O67 8.44 7.99 15.25; O69 10.25 6.67 16.89; Ga70 8.44 3.31 15.24; O74 9.91 2.10 15.45; O77 6.58 2.98 14.97; O79 9.22 5.02 15.21; Ga81 8.55 6.43 16.14; H102 6.67 6.67 17.67; C106 3.35 1.99 19.65; C107 4.60 1.51 18.93; C108 5.66 2.60 18.79; C109 6.86 2.12 18.01; S110 8.12 3.43 17.71; H111 3.58 2.32 20.66; H112 2.91 2.84 19.11; H113 2.60 1.20 19.70; H114 4.33 1.15 17.93; H115 5.03 0.65 19.47; H116 5.22 3.46 18.27; H117 5.97 2.95 19.78; H118 6.56 1.74 17.03; H119 7.38 1.32 18.55; H120 7.28 4.89 17.55", "the surface after the step": "O56 8.86 3.26 13.24; O67 8.15 7.99 16.16; O69 10.39 6.69 16.91; Ga70 8.41 3.47 15.11; O74 9.76 2.19 15.50; O77 6.60 2.95 15.00; O79 9.23 5.17 15.15; Ga81 8.59 6.27 16.55; C106 3.09 6.80 18.32; C107 4.04 5.68 18.72; C108 5.36 5.69 17.93; C109 6.19 4.48 18.29; S110 7.91 4.44 17.67; H111 3.56 7.78 18.47; H112 2.81 6.73 17.27; H113 2.17 6.77 18.90; H114 3.54 4.71 18.60; H115 4.28 5.75 19.78; H116 5.17 5.72 16.85; H117 5.90 6.62 18.16; H118 5.72 3.56 17.92; H119 6.27 4.40 19.38"}}, {"sort": "scission of its S–H bond", "equation": "BuSH → SBu* + H*, by S–H scission", "reacting_bonds": {"where_the_path's_search_began": "with the molecule's H brought to an O atom bonded to two Ga and one Zn, and its S to a Ga atom bonded to four O, across the bond between those", "bonds_to_form": ["H120–O69", "S110–Ga81"], "bonds_to_break": ["S110–H120"], "bonds_free_to_break_or_stay": ["O69–Ga81"]}, "outcome": "Two saddles were found on the path. Another proposed path has a saddle 0.31 eV lower in r²SCAN+rVV10, but was passed over, as its product was poorer or its other stages higher or not found.", "values": [{"quantity": "barrier, from the bound molecule to the highest saddle", "eV": {"r²SCAN+rVV10": 0.54, "HSE06-D3(BJ)": 0.56, "optB88-vdW": 0.44, "rev-vdW-DF2": 0.47, "ωB97M-V": 0.62}, "agreement": "The slab's 5 methods with dispersion span 0.18 eV, or 33% of r²SCAN+rVV10's value."}, {"quantity": "energy of the highest saddle, from the reactants apart", "eV": {"r²SCAN+rVV10": -0.47, "optB88-vdW": -0.59, "rev-vdW-DF2": -0.37, "ωB97M-V": -0.33}}, {"quantity": "reaction energy with all the products on the surface, from the reactants apart", "eV": {"r²SCAN+rVV10": -1.76, "HSE06-D3(BJ)": -1.81, "optB88-vdW": -1.87, "rev-vdW-DF2": -1.63, "ωB97M-V": -1.8}, "agreement": "The slab's 5 methods with dispersion agree on the sign, and span 0.24 eV, or 14% of r²SCAN+rVV10's value."}], "notes": ["Where two minima follow each other on the path, the saddle between them wasn't located. They can differ in conformation or in bonding."], "states": [{"state": "saddle 2", "is": "a saddle", "energy_eV": -0.47, "lengths_Å": {"H120–O69": 1.73, "S110–Ga81": 2.46, "S110–H120": 1.4, "O69–Ga81": 2.18}, "angles_deg": {"S110–H120–O69": 134, "Ga81–O69–H120": 76, "H120–S110–Ga81": 73, "O69–Ga81–S110": 77}, "imaginary_wavenumber_per_cm": 186, "bonded_neighbours_Å": {"O69": "Zn73 1.87, Ga84 1.90, Ga81 2.18", "Ga81": "O67 1.84, O66 1.85, O79 1.88, O69 2.18, S110 2.46", "S110": "H120 1.40, C109 1.84, Ga81 2.46", "H120": "S110 1.40"}, "bader_charges_e": {"O69": -1.28, "Ga81": 1.88, "S110": -0.2, "H120": 0.2, "sum over the atoms from the gas": 0.11}, "gap_eV": {"r²SCAN+rVV10": 1.86, "HSE06-D3(BJ)": 3.0}, "dipole_e_Å": -0.14}, {"state": "the path's end", "is": "a minimum", "energy_eV": -1.76, "lengths_Å": {"H120–O69": 0.98, "S110–Ga81": 2.25, "S110–H120": 2.29, "O69–Ga81": 3.12}, "bonded_neighbours_Å": {"O69": "H120 0.98, Zn73 1.91, Ga84 1.94", "Ga81": "O66 1.83, O67 1.86, O79 1.93, S110 2.25", "S110": "C109 1.84, Ga81 2.25", "H120": "O69 0.98"}, "bader_charges_e": {"O69": -1.26, "Ga81": 1.78, "S110": -0.53, "H120": 0.58, "sum over the atoms from the gas": 0.09}, "gap_eV": {"r²SCAN+rVV10": 1.79, "HSE06-D3(BJ)": 2.64}, "dipole_e_Å": -0.4}]}], "rates": {"about": "Rates are by transition-state theory, from each named method's energies on r²SCAN+rVV10's structures, with a value for each temperature. The spread is the range of the methods' logarithms. rev-vdW-DF2 and optB88-vdW are close kin, so their agreement shows little. Gases are ideal, with their translation, rigid rotation, symmetry number and spin. Calculated vibrations are r²SCAN+rVV10's harmonic ones, of the whole molecule and of the surface's light atoms that it engages. A small imaginary one counts as real, and any under 50 cm⁻¹ is raised to that. Estimated vibrations come from a rule of ours, which turns a gas's rigid motions into soft vibrations and is fitted to calculated ones, so their prefactors are only typical ones. On 919 calculated states, most of them outside that fit, it misses the free energy's thermal part by 12% on average (about 13-fold in a rate at 280 °C), and by far more with bulky ligands, so it's shifted to match a like calculated state where there is one. Every site is taken to cover 0.2 nm², to match the calculated one, to ignore its neighbours and to trap each molecule that strikes it while it's empty. Desorption follows from that by detailed balance. “At once” marks a constant over kT/h, about 10¹³ s⁻¹, where this theory fails and no spread is given. A reaction's rate is how fast an unreacted site is converted for good, if that were its only reaction. A product can fall back until its by-product leaves, or until a further step uses it up, which is assumed to take a second. Only the time that a site spends unreacted is counted, so a rate can exceed that step's. The rate includes the wait for a molecule, so it can't exceed the collisions, and methods that all reach that limit may still differ on the barrier. Tunnelling, other conformers and a weakly bound molecule's free gliding are left out, so the spread isn't the whole error. These are single steps on an ideal face, and not rates of growth.", "celsius": [150, 250, 350, 450], "gas_pressure_Pa": 10, "log10_collisions_with_a_site_per_second": [4.4, 4.4, 4.3, 4.3], "the_whole_molecule": {"vibrations": "calculated", "entropy_of_adsorption_J_per_mol_K_at_250_C_and_1_bar": -189, "desorption": {"log10_prefactor_per_second_at_250_C": 18.0, "arrhenius_activation_energy_eV_at_250_C": {"r²SCAN+rVV10": 0.9, "rev-vdW-DF2": 0.73, "optB88-vdW": 0.93, "HSE06-D3(BJ)": 0.87, "ωB97M-V": 0.84}, "log10_rate_constant_per_second": {"r²SCAN+rVV10": [7.3, 9.4, 10.7, 11.7], "rev-vdW-DF2": [9.3, 11.0, 12.1, 12.9], "optB88-vdW": [6.9, 9.1, 10.5, 11.5], "HSE06-D3(BJ)": [7.6, 9.6, 11.0, 11.9], "ωB97M-V": [8.0, 10.0, 11.2, 12.1], "spread": [2.4, 1.9, 1.6, 1.4]}}, "log10_share_of_sites_taken_if_it_did_not_react": {"r²SCAN+rVV10": [-2.9, -5.0, -6.4, -7.4], "rev-vdW-DF2": [-4.9, -6.6, -7.8, -8.6], "optB88-vdW": [-2.5, -4.7, -6.1, -7.2], "HSE06-D3(BJ)": [-3.2, -5.2, -6.6, -7.6], "ωB97M-V": [-3.6, -5.6, -6.9, -7.8], "spread": [2.4, 1.9, 1.7, 1.4]}}, "reactions": [{"equation": "OH* + BuSH → SBu* + H₂O", "vibrations": "calculated", "over_its_transition_state_from_the_bound_molecule": {"log10_prefactor_per_second_at_250_C": 12.6, "arrhenius_activation_energy_eV_at_250_C": {"r²SCAN+rVV10": 0.21, "rev-vdW-DF2": 0.23, "optB88-vdW": 0.28, "HSE06-D3(BJ)": 0.24, "ωB97M-V": 0.35}, "log10_rate_constant_per_second": {"r²SCAN+rVV10": [10.1, 10.6, 10.9, 11.1], "rev-vdW-DF2": [9.8, 10.4, 10.7, 11.0], "optB88-vdW": [9.3, 9.9, 10.3, 10.6], "HSE06-D3(BJ)": [9.7, 10.3, 10.6, 10.9], "ωB97M-V": [8.5, 9.2, 9.8, 10.2], "spread": [1.6, 1.4, 1.1, 0.9]}}, "log10_reverse_rate_constant_per_second": {"r²SCAN+rVV10": ["at once", "at once", "at once", "at once"], "rev-vdW-DF2": ["at once", "at once", "at once", "at once"], "optB88-vdW": ["at once", "at once", "at once", "at once"], "HSE06-D3(BJ)": ["at once", "at once", "at once", 13.2], "ωB97M-V": [12.4, 12.5, 12.6, 12.7]}, "desorption_of_its_by_product": {"log10_rate_constant_per_second": {"r²SCAN+rVV10": [12.8, "at once", "at once", "at once"], "rev-vdW-DF2": ["at once", "at once", "at once", "at once"], "optB88-vdW": ["at once", "at once", "at once", "at once"], "HSE06-D3(BJ)": ["at once", "at once", "at once", "at once"], "ωB97M-V": ["at once", "at once", "at once", "at once"]}}, "log10_chance_that_a_colliding_molecule_reacts_before_it_leaves": {"r²SCAN+rVV10": [0.0, -0.1, -0.4], "rev-vdW-DF2": [-0.5, -1.2, -1.8, -2.2], "optB88-vdW": [0.0, -0.2, -0.7, -1.2], "HSE06-D3(BJ)": [0.0, -0.1, -0.5, -1.0], "ωB97M-V": [-0.1, -1.5, -2.0]}, "log10_rate_per_site_per_second_if_it_were_the_only_reaction": {"r²SCAN+rVV10": [4.4, 4.3, 4.0], "rev-vdW-DF2": [4.0, 3.1, 2.5, 2.1], "optB88-vdW": [4.4, 4.2, 3.7, 3.1], "HSE06-D3(BJ)": [4.4, 4.3, 3.8, 3.3], "ωB97M-V": [4.3, 3.6, 2.9, 2.3]}}, {"equation": "BuSH → SBu* + H*, by S–H scission", "note": "By r²SCAN+rVV10 at 350 °C its product mostly falls back, so its rate rests on the assumed further step, and would be higher if that is quicker.", "vibrations": "calculated and estimated", "over_its_transition_state_from_the_bound_molecule": {"log10_prefactor_per_second_at_250_C": 12.9, "log10_rate_constant_per_second": {"r²SCAN+rVV10": [6.9, 8.0, 8.8, 9.4], "rev-vdW-DF2": [7.8, 8.7, 9.4, 9.9], "optB88-vdW": [8.0, 8.9, 9.6, 10.1], "HSE06-D3(BJ)": [6.7, 7.9, 8.7, 9.3], "ωB97M-V": [5.9, 7.3, 8.2, 8.8], "spread": [2.1, 1.6, 1.4, 1.3]}}, "log10_rate_per_site_per_second_if_it_were_the_only_reaction": {"r²SCAN+rVV10": [3.9, 2.6, 0.1, -1.9], "rev-vdW-DF2": [2.8, 1.4, -1.0, -2.8], "optB88-vdW": [4.4, 3.6, 1.0, -1.1], "HSE06-D3(BJ)": [3.4, 2.5, 0.5, -1.5], "ωB97M-V": [2.3, 1.7, 0.3, -1.6], "spread": [2.1, 2.2, 2.0, 1.7]}}]}, "run_times": ["placing of the adsorbate's starts, by geometry alone: 4 s on 4 vCPUs (Intel Xeon).", "relaxations with a learned potential, and not DFT, 2 runs (120 atoms): 3 to 60 s each on one shared H100.", "anneals by molecular dynamics, and relaxations with a learned potential, and not DFT, 3 runs (117 to 120 atoms): 44 to 69 s each on one shared H100.", "search for poses with the learned potential PET-MAD-S 1.6.0 and D3 (120 atoms): 1,578 s on 16 vCPUs (AMD EPYC).", "r²SCAN+rVV10 relaxation, with the learned potential PET-MAD choosing the steps, 13 runs (105 to 120 atoms): 52 to 571 s each on 16 vCPUs (AMD EPYC, Intel Xeon).", "r²SCAN+rVV10 single point, with a search for lower electronic states, 17 runs (105 to 120 atoms): 43 to 352 s each on 16 vCPUs (AMD EPYC, Intel Xeon).", "r²SCAN+rVV10 relaxation of a molecule in the DFT code, with the learned potential PET-MAD choosing the steps, 2 runs (3 to 15 atoms): 25 to 26 s each on 8 vCPUs (AMD EPYC, Intel Xeon).", "r²SCAN+rVV10 single point of a molecule in the DFT code, with a search for lower electronic states, 2 runs (3 to 15 atoms): 14 to 36 s each on 8 vCPUs (AMD EPYC).", "search for the step's paths with the learned potential PET-MAD and D3(BJ), 2 runs (120 atoms): 3,206 to 4,027 s each on 16 vCPUs (AMD EPYC, Intel Xeon).", "first guesses at the step's saddles with the learned potential PET-MAD and D3(BJ), 2 runs (120 atoms): 372 to 400 s each on 16 vCPUs (AMD EPYC).", "searches for saddles and their ends with a learned potential, and not DFT, 6 runs (120 atoms): 32 to 312 s each on one shared H100.", "turning groups about their bonds, with no energies, 2 runs: 4 s each on 4 vCPUs (AMD EPYC).", "checks of the proposed structures with the learned potential PET-MAD and D3(BJ), 2 runs (120 atoms): 252 to 297 s each on 8 vCPUs (AMD EPYC).", "r²SCAN+rVV10 search for saddles and their ends in the DFT code, with the learned potential PET-MAD choosing the steps, 2 runs (120 atoms): 1,687 to 2,101 s each on 32 vCPUs (AMD EPYC, Intel Xeon).", "rev-vdW-DF2 single point of a molecule in the DFT code, with a search for lower electronic states, 2 runs (3 to 15 atoms): 18 to 34 s each on 8 vCPUs (AMD EPYC, Intel Xeon).", "optB88-vdW single point of a molecule in the DFT code, with a search for lower electronic states, 2 runs (3 to 15 atoms): 18 to 31 s each on 8 vCPUs (AMD EPYC, Intel Xeon).", "HSE06-D3(BJ) single point of a molecule in the DFT code, with a search for lower electronic states, 2 runs (3 to 15 atoms): 21 to 32 s each on 8 vCPUs (AMD EPYC, Intel Xeon).", "ωB97M-V single point of a molecule in the DFT code, with a search for lower electronic states, 2 runs (3 to 15 atoms): 61 to 110 s each on 8 vCPUs (AMD EPYC, Intel Xeon).", "rev-vdW-DF2 single point, with a search for lower electronic states, 2 runs (105 to 120 atoms): 41 to 113 s each on 16 vCPUs (AMD EPYC, Intel Xeon).", "optB88-vdW single point, with a search for lower electronic states, 2 runs (105 to 120 atoms): 41 to 78 s each on 16 vCPUs (AMD EPYC, Intel Xeon).", "HSE06-D3(BJ) single point, with a search for lower electronic states, 2 runs (105 to 120 atoms): 223 to 555 s each on 16 vCPUs (AMD EPYC, Intel Xeon).", "ωB97M-V single point, with a search for lower electronic states, 2 runs (105 to 120 atoms): 1,128 to 1,490 s each on 16 vCPUs (Intel Xeon).", "rev-vdW-DF2 single points on 5 structures in the DFT code, with a search for lower electronic states (120 atoms): 418 s on 16 vCPUs (Intel Xeon).", "optB88-vdW single points on 5 structures in the DFT code, with a search for lower electronic states (120 atoms): 738 s on 16 vCPUs (Intel Xeon).", "HSE06-D3(BJ) single points on 5 structures in the DFT code, with a search for lower electronic states (120 atoms): 1,709 s on 16 vCPUs (Intel Xeon).", "ωB97M-V single points on 5 structures in the DFT code, with a search for lower electronic states (120 atoms): 2,941 s on 16 vCPUs (AMD EPYC).", "rev-vdW-DF2 single points on 4 structures in the DFT code, with a search for lower electronic states (120 atoms): 563 s on 16 vCPUs (Intel Xeon).", "optB88-vdW single points on 4 structures in the DFT code, with a search for lower electronic states (120 atoms): 274 s on 16 vCPUs (Intel Xeon).", "HSE06-D3(BJ) single points on 4 structures in the DFT code, with a search for lower electronic states (120 atoms): 2,213 s on 16 vCPUs (Intel Xeon).", "ωB97M-V single points on 4 structures in the DFT code, with a search for lower electronic states (120 atoms): 4,129 s on 16 vCPUs (Intel Xeon).", "r²SCAN+rVV10 force constants by finite differences in the DFT code, 12 runs (105 to 120 atoms): 275 to 2,023 s each on 16 vCPUs (AMD EPYC, Intel Xeon).", "r²SCAN+rVV10 force constants by finite differences in the DFT code, 2 runs (3 to 15 atoms): 207 to 478 s each on 8 vCPUs (AMD EPYC, Intel Xeon)."]}